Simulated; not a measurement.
{"formula": "Ba3LaY2Cu6O14", "space_group": "Fmm2", "property": "magnetic ground state among collinear orders", "method": {"name": "r²SCAN", "program": "dft", "known_error": "On oxides and halides that come out as metals without a U in our tests, it told rightly whether a magnet has a net moment or is an antiferromagnet in 25 of 44, and gave moments to 32 of 38 that have no magnetic order. Its competing phases and elements may have used any of our builds. Put on one zero, their energies agreed within 0.13 meV per atom in nine of ten, but about one magnetic run in fifty ended in another state."}, "notes": ["The moments are spins alone, and a site's is that within a sphere whose radius is about 0.4 of its atom's shortest bond.", "A label such as Cu2 counts that element's sites, in the structure's order.", "Without a U, r²SCAN can turn an insulating oxide or halide with moments into a metal.", "r²SCAN can give a metal moments that are too large, or that the real one lacks, and can choose the wrong order."], "caution": "Some of these results are doubtful; see the notes after them.", "structure": {"cell": {"a": 7.59, "b": 7.774, "c": 23.105}, "sites": [["Ba", "4a", 0, 0, 0], ["Ba", "4a", 0, 0, 0.1852], ["Ba", "4a", 0, 0, 0.5023], ["La", "4a", 0, 0, 0.6845], ["Y", "4a", 0, 0, 0.3444], ["Y", "4a", 0, 0, 0.8415], ["Cu", "8b", 0.25, 0.25, 0.0947], ["Cu", "8b", 0.25, 0.25, 0.2704], ["Cu", "8b", 0.25, 0.25, 0.4128], ["O", "8b", 0.25, 0.25, 0.0149], ["O", "8b", 0.25, 0.25, 0.1748], ["O", "8c", 0, 0.2186, 0.7725], ["O", "8c", 0, 0.2435, 0.3997], ["O", "8d", 0.2166, 0, 0.6004], ["O", "8d", 0.2693, 0, 0.7801], ["O", "8d", 0.2419, 0, 0.9045]], "relaxed_in": "r²SCAN", "starting_structure": "a calculated one from the Materials Project"}, "values": {"magnetic_order": "antiferromagnetic", "kind_of_order_is_decided_in_this_method": true, "net_moment_μB_per_formula_unit": 0.0, "site_moments_μB": {"Cu2": [0.51, -0.51], "Cu3": [0.5, -0.5]}, "list_of_orders": [{"order": "the ground state's order (spins opposed in all of the Cu2–Cu3 pairs at 3.28 Å, all of the Cu2–Cu2 pairs at 3.79 Å, all of the Cu3–Cu3 pairs at 3.79 Å, all of the Cu2–Cu2 pairs at 3.88 Å and all of the Cu3–Cu3 pairs at 3.88 Å)", "energy_meV_per_magnetic_atom": -62}, {"order": "spins opposed in none of the Cu2–Cu3 pairs at 3.28 Å, all of the Cu2–Cu2 pairs at 3.79 Å, all of the Cu3–Cu3 pairs at 3.79 Å, all of the Cu2–Cu2 pairs at 3.88 Å and all of the Cu3–Cu3 pairs at 3.88 Å", "energy_meV_per_magnetic_atom": -55}, {"order": "parallel spins (0.1 μB on Cu)", "energy_meV_per_magnetic_atom": 0}]}, "ground_state": {"method": "r²SCAN", "program": "dft", "energy_above_hull_meV_per_atom": 13}, "notes_on_the_results": {"notes": ["By their coarse meshes of k-points, the list's energies can be several meV off.", "Spins are opposed in all of the Cu2–Cu3 pairs at 3.29 Å and in all of the Cu2–Cu2 pairs at 3.79 Å. The pairs that O bridges at over 140° are Cu–O–Cu at 3.79 Å (162 to 165°) and 3.89 Å (164 to 168°), all opposed.", "This is the lowest state found from nine collinear starts. The list's distances and energies, per magnetic atom, are from rougher runs with fewer k-points, on the structure relaxed from parallel spins. With the two compared states relaxed and with the full k-points, this state lies 66 meV per magnetic atom below parallel spins. The list leaves out further states, from +5.2 up. The atoms that count as magnetic here are 2/3 of the Cu."]}}